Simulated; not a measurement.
{"formula": "Tl2NpCl6", "space_group": "P2_1/c", "property": "orbital make-up of the electronic states", "method": {"name": "r²SCAN+U (U = 1 eV on Np), with Löwdin's projections of the states", "program": "dft", "known_error": "We haven't tested it with a U on an f shell, and without a U another choice of orbitals often changes a share by 10 to 60% of itself, and typically moves a centre by 0.1 eV, or by 0.3 for an early metal's d and 0.7 for a metal's p."}, "notes": ["The DFT code projects the states on free atoms' orbitals, made orthogonal by Löwdin's method, and our own script averages over energy, so counts and shares are approximate.", "A shell's centre is the mean energy of the middle 80% of its filled states, over all its element's atoms, and its marks are the means around their 10% and 90% points. Its count includes its share of the bonds, so a formally empty shell has one too.", "Energies are from the valence-band top, and states are counted down to −12 eV, or −17 for Tl 6s, Tl 6p, Np 6d and Cl 3p. A shell may have gaps between its marks, so its centre is a mean and needn't be a level. Weight in a distant band can pull a mark far out, and the centre too.", "The U lowers the filled states of the shell that it acts on and raises the empty ones, so these figures depend on its size.", "In reality the 5f states of Np are much changed by spin–orbit coupling and by correlation, which are left out, so their figures are only a rough guide.", "The shares of the highest filled and the lowest empty state are means over any states that are degenerate with them. Those within 0.3 eV can differ, since a flatter band nearby can outweigh that state.", "The rest of the states lies in shells that aren't named, such as most elements' outer s, or in no orbital, as between the atoms. Most metals' empty p shells aren't projected on, so their neighbours' counts and shares take in part of that weight.", "The d shell of Np is wide enough to take in part of the neighbours' states, so its weight in the filled states can be too high.", "These states are calculated without spin–orbit coupling, which would split Tl 6p.", "The remaining notes are on the crystal's structure and ground state.", "The ground state's moments on neptunium are the spins alone, without the orbital moments that spin–orbit coupling brings. The real moments on neptunium, and their order, may be quite different, or they may vanish.", "With spin–orbit coupling a gap in r²SCAN+U is usually too narrow, so it needn't be nearer the real one than the gap without.", "r²SCAN+U can choose the wrong magnetic order, or give one to a crystal that really has none."], "caution": "The crystal's structure or ground state is in some doubt; see the notes after the results.", "structure": {"cell": {"a": 7.154, "b": 8.202, "c": 12.021, "beta": 123.49}, "sites": [["Tl", "4e", 0.2761, 0.087, 0.7455], ["Np", "2a", 0, 0, 0], ["Cl", "4e", 0.1533, 0.0314, 0.2525], ["Cl", "4e", 0.2207, 0.7263, 0.0501], ["Cl", "4e", 0.3465, 0.1646, 0.0399]], "relaxed_in": "r²SCAN+U (U = 1 eV on Np)", "starting_structure": "a calculated one from the Alexandria database"}, "values": {"filled_shells": {"Tl 6s": {"electrons_per_atom": 2.0, "centre_eV": -2.81, "lower_mark_eV": -4.1, "upper_mark_eV": -0.5}, "Tl 6p": {"electrons_per_atom": 0.6, "centre_eV": null, "lower_mark_eV": null, "upper_mark_eV": -1.3}, "Np 6d": {"electrons_per_atom": 2.1, "centre_eV": null, "lower_mark_eV": null, "upper_mark_eV": -1.8}, "Np 5f": {"electrons_per_atom": 3.8, "centre_eV": -0.89, "lower_mark_eV": -1.9, "upper_mark_eV": -0.2}, "Cl 3p": {"electrons_per_atom": 5.3, "centre_eV": -1.74, "lower_mark_eV": -2.9, "upper_mark_eV": -0.8}}, "shares_within_0.3_eV_of_the_valence_band_top_percent": {"Np 5f": 54, "Cl 3p": 39, "Tl 6s": 5, "Tl 6p": 1, "the rest": 1}, "shares_within_0.3_eV_of_the_conduction_band_bottom_percent": {"Np 5f": 84, "Cl 3p": 14, "the rest": 2}, "shares_of_the_highest_filled_state_percent": {"Cl 3p": 51, "Np 5f": 36, "Tl 6s": 12, "Tl 6p": 1, "the rest": 1}, "shares_of_the_lowest_empty_state_percent": {"Np 5f": 86, "Cl 3p": 12, "the rest": 2}, "other_spins_edge_below_the_valence_band_top_eV": 0.35, "other_spins_edge_above_the_conduction_band_bottom_eV": 0.62, "top_and_bottom_have_opposite_spins": false}, "ground_state": {"method": "r²SCAN+U", "program": "dft", "energy_above_hull_meV_per_atom": 0, "magnetic_order": "ferromagnetic", "kind_of_order_is_decided_in_this_method": false}, "notes_on_the_results": {"notes": ["Part of Tl 6p lies far down, among the s bands, which pull its lower mark down to −13.9 eV, and can pull its centre too, which comes out at −4.12 eV, so neither is given as a value.", "Part of Np 6d lies far down, among the s bands, which pull its lower mark down to −14.0 eV, and can pull its centre too, which comes out at −4.69 eV, so neither is given as a value.", "The remaining notes are on the crystal's structure and ground state.", "The magnetic order is undecided, since the lowest states are too close to rank with confidence. The spins lie 7.2 Å or more apart and hardly couple, so they would be paramagnetic at all but the lowest temperatures.", "The gap depends on the order: in r²SCAN+U and on the same k-points, another state, with opposed spins and no net moment, has a gap that is 0.08 eV wider.", "The electrons with a U may settle in several states, and this is the lowest that a search found in this cell."]}, "run_times": {"this_property": ["r²SCAN+U single point with density of states (18 atoms, 36 k-points, 336-point k-mesh for the density of states, spin-polarised): 85 s on 16 vCPUs (AMD EPYC)."]}}